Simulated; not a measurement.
{"formula": "C10H24Mn2O14", "space_group": "P-1", "property": "Bader charges", "method": {"name": "r²SCAN+rVV10, with Bader's analysis of the density", "program": "our DFT code", "known_error": "In our tests on over 100 crystals, our DFT code's and VASP's mean charges of an element differed by 0.01 e in the median, and by about 0.3 e at most, in perchlorates, where our DFT code's match a calculation with all the electrons."}, "notes": ["Sites are numbered by element in the order of the structure's list, and are given only where an element's atoms differ by 0.05 e or more.", "A Bader charge is not an oxidation state: in a salt it's usually smaller, and in an alloy it also counts how the atoms share the space.", "Our own script averages the atoms' charges, and gives any maximum of the density on a bond between two like atoms of a non-metal or metalloid to those atoms.", "The remaining notes are on the crystal's structure and ground state.", "Without a U, the gap in r²SCAN+rVV10 of a compound with moments on an open d shell can be several times too narrow.", "r²SCAN+rVV10 can choose the wrong magnetic order, or give one to a crystal that really has none."], "structure": {"cell": {"a": 7.569, "b": 7.818, "c": 7.77, "alpha": 85.07, "beta": 81.72, "gamma": 70.67}, "sites": [["Mn", "2i", 0.2207, 0.1571, 0.1176], ["H", "2i", 0.0157, 0.3519, 0.8566], ["H", "2i", 0.0624, 0.8149, 0.089], ["H", "2i", 0.1898, 0.0932, 0.7359], ["H", "2i", 0.1937, 0.9201, 0.6477], ["H", "2i", 0.2048, 0.4515, 0.4888], ["H", "2i", 0.3001, 0.3737, 0.6835], ["H", "2i", 0.3165, 0.0908, 0.4469], ["H", "2i", 0.3031, 0.5795, 0.9399], ["H", "2i", 0.3434, 0.5208, 0.1542], ["H", "2i", 0.3663, 0.6836, 0.4412], ["H", "2i", 0.4435, 0.6331, 0.6465], ["H", "2i", 0.5081, 0.0779, 0.3279], ["C", "2i", 0.0787, 0.6237, 0.698], ["C", "2i", 0.2511, 0.4956, 0.5998], ["C", "2i", 0.405, 0.5677, 0.0303], ["C", "2i", 0.4101, 0.756, 0.0552], ["C", "2i", 0.411, 0.5725, 0.5382], ["O", "2i", 0.0405, 0.44, 0.2106], ["O", "2i", 0.0491, 0.7928, 0.6915], ["O", "2i", 0.0525, 0.2221, 0.9003], ["O", "2i", 0.2509, 0.88, 0.0826], ["O", "2i", 0.2629, 0.0074, 0.6456], ["O", "2i", 0.3694, 0.1289, 0.3319], ["O", "2i", 0.4356, 0.2166, 0.9473]], "relaxed_in": "r²SCAN+rVV10", "starting_structure": "a measured one from the Crystallography Open Database"}, "values": {"mean_charges_e": {"Mn": 1.59, "H": 0.34, "C": 0.67, "O": -1.3}, "charges_of_unlike_sites_e": {"H1": 0.65, "H2": 0.64, "H3": 0.64, "H4": 0.65, "H5": 0.06, "H6": 0.05, "H7": 0.65, "H8": 0.05, "H9": 0.06, "H10": 0.0, "H11": 0.01, "H12": 0.65, "C1": 1.65, "C2": -0.02, "C3": 0.0, "C4": 1.7, "C5": 0.03}, "mean_basin_volumes_Å3": {"Mn": 10.5, "H": 3.9, "C": 7.0, "O": 16.8}}, "ground_state": {"method": "r²SCAN+rVV10", "program": "our DFT code", "energy_above_hull_meV_per_atom": 67, "magnetic_order": "antiferromagnetic"}, "notes_on_the_results": {"notes": ["The basins leave out 2% of the cell, where the density is under 0.001 electrons per bohr³.", "The remaining notes are on the crystal's structure and ground state.", "Its volume ends 5% smaller than in the measured structure from which it began. The calculation leaves out thermal and zero-point expansion."]}, "run_times": {"this_property": ["Our DFT code, r²SCAN+rVV10 single point with Bader charges (50 atoms, 120 k-points, spin-polarised): 3.4 min on 16 vCPUs (AMD EPYC)."]}}